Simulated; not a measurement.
{"formula": "AgSnF5", "space_group": "C2/c", "property": "elastic stiffness", "method": {"name": "r²SCAN, from the stresses under small strains with the atoms relaxed, at 0 K", "program": "dft", "known_error": "In our tests of r²SCAN on semiconductors and insulators without moments, the bulk modulus was typically 6% from the measured one (167 crystals), and the shear modulus 4%, mostly too high (57)."}, "notes": ["The values leave out spin–orbit coupling.", "The remaining notes are on the crystal's structure and ground state.", "r²SCAN puts Cu's and Ag's filled d levels too high, so such a compound's gap is typically 1 to 2 eV too narrow, and can close."], "caution": "Some of these results are doubtful; see the notes after them.", "structure": {"cell": {"a": 9.198, "b": 6.723, "c": 8.168, "beta": 113.83}, "sites": [["Ag", "4e", 0, 0.4852, 0.25], ["Sn", "4a", 0, 0, 0], ["F", "4e", 0, 0.0305, 0.25], ["F", "8f", 0.0453, 0.2842, 1.003], ["F", "8f", 0.2248, 0.0605, 0.6089]], "relaxed_in": "r²SCAN", "starting_structure": "a calculated one from the Alexandria database"}, "values": {"bulk_modulus_GPa": null, "shear_modulus_GPa": null, "young_modulus_GPa": null, "poisson_ratio": null, "elastically_stable": null, "elastic_constants_GPa": null, "density_g_per_cm3": 4.62}, "ground_state": {"method": "r²SCAN", "program": "dft", "energy_above_hull_meV_per_atom": 2, "magnetic_order": "none"}, "notes_on_the_results": {"notes": ["A strain of about 1% moves atoms by up to 0.72 Å, too far for the stresses to be taken as linear in it, so there are no reliable elastic constants. The crystal is very soft along that motion, or unstable. Atoms of the site F3, counting that element's sites in the structure's order, move furthest, one of them roughly along b, under the strain ε₅ = −1.5%, ε₆ = +1.5% (x along a and y in the plane of a and b).", "A linear fit to the stresses all the same gives, in GPa, C₁₁ = 21.9, C₁₂ = −8.4, C₁₃ = 11.6, C₂₂ = 33.5, C₂₃ = 10.0, C₃₃ = 72.0, C₄₄ = 6.1, C₅₅ = 15.6, C₆₆ = 8.5, C₁₅ = 7.2, C₂₅ = −14.2, C₃₅ = −19.9, C₄₆ = −4.2 (atoms relaxed under strains of about 1%, x along a and y in the plane of a and b). Hill's mean of those gives a bulk modulus of 12.9 GPa and a shear modulus of 9.2 GPa. These numbers may be far off, and don't count as results."]}, "run_times": {"this_property": ["r²SCAN relaxation in a fixed cell for the elastic constants, 8 runs (14 atoms, 75 k-points): from 12 s (4 steps) to 41 s (10 steps) on 16 vCPUs (AMD EPYC), summing to 3.4 min."]}}